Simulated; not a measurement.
{"formula": "ZnS", "space_group": "P3m1", "property": "relaxed structure and formation energy", "method": {"name": "r²SCAN", "program": "dft", "known_error": "On compounds other than oxides and halides in our tests, it missed measured formation enthalpies by 0.06 eV per atom and volumes by 1.6% on average. Its competing phases and elements may have used any of our builds. Put on one zero, their energies agreed within 0.13 meV per atom in nine of ten, but about one magnetic run in fifty ended in another state."}, "notes": ["A learned potential took the relaxation's first steps, and DFT finished it. No distortion of lower symmetry was looked for, except any that an order of spins or orbitals brings, so the crystal may be unstable against one.", "The hull is built from a list of measured and predicted phases of these elements, in the same method. Most of those were relaxed by a learned potential and then loosely by DFT, which in a few left the potential's cell as it was.", "A label such as Zn1 counts that element's sites, in the structure's order.", "The formation energy is relative to hcp Zn and orthorhombic S₈.", "The gap in r²SCAN is typically 20 to 30% too narrow, by our tests."], "structure": {"cell": {"a": 3.81, "c": 62.266}, "sites": [["Zn", "1a", 0, 0, 0], ["Zn", "1a", 0, 0, 0.1001], ["Zn", "1a", 0, 0, 0.2002], ["Zn", "1a", 0, 0, 0.3501], ["Zn", "1a", 0, 0, 0.5001], ["Zn", "1a", 0, 0, 0.6501], ["Zn", "1a", 0, 0, 0.8], ["Zn", "1b", "1/3", "2/3", 0.1501], ["Zn", "1b", "1/3", "2/3", 0.3001], ["Zn", "1b", "1/3", "2/3", 0.45], ["Zn", "1b", "1/3", "2/3", 0.5501], ["Zn", "1b", "1/3", "2/3", 0.7], ["Zn", "1b", "1/3", "2/3", 0.8499], ["Zn", "1b", "1/3", "2/3", 0.95], ["Zn", "1c", "2/3", "1/3", 0.0501], ["Zn", "1c", "2/3", "1/3", 0.2501], ["Zn", "1c", "2/3", "1/3", 0.4001], ["Zn", "1c", "2/3", "1/3", 0.6001], ["Zn", "1c", "2/3", "1/3", 0.75], ["Zn", "1c", "2/3", "1/3", 0.9], ["S", "1a", 0, 0, 0.0626], ["S", "1a", 0, 0, 0.1627], ["S", "1a", 0, 0, 0.3126], ["S", "1a", 0, 0, 0.4625], ["S", "1a", 0, 0, 0.6126], ["S", "1a", 0, 0, 0.7625], ["S", "1a", 0, 0, 0.9625], ["S", "1b", "1/3", "2/3", 0.1126], ["S", "1b", "1/3", "2/3", 0.2626], ["S", "1b", "1/3", "2/3", 0.4125], ["S", "1b", "1/3", "2/3", 0.5126], ["S", "1b", "1/3", "2/3", 0.6626], ["S", "1b", "1/3", "2/3", 0.8125], ["S", "1b", "1/3", "2/3", 0.9126], ["S", "1c", "2/3", "1/3", 0.0125], ["S", "1c", "2/3", "1/3", 0.2127], ["S", "1c", "2/3", "1/3", 0.3626], ["S", "1c", "2/3", "1/3", 0.5626], ["S", "1c", "2/3", "1/3", 0.7125], ["S", "1c", "2/3", "1/3", 0.8625]], "relaxed_in": "r²SCAN", "before_relaxation": {"source": "a calculated one from the Materials Project", "space_group": "P3m1", "cell": {"a": 3.807, "c": 62.295}, "sites": [["Zn", "1a", 0, 0, 0], ["Zn", "1a", 0, 0, 0.1], ["Zn", "1a", 0, 0, 0.2001], ["Zn", "1a", 0, 0, 0.35], ["Zn", "1a", 0, 0, 0.5], ["Zn", "1a", 0, 0, 0.65], ["Zn", "1a", 0, 0, 0.8], ["Zn", "1b", "1/3", "2/3", 0.15], ["Zn", "1b", "1/3", "2/3", 0.3], ["Zn", "1b", "1/3", "2/3", 0.45], ["Zn", "1b", "1/3", "2/3", 0.5501], ["Zn", "1b", "1/3", "2/3", 0.7], ["Zn", "1b", "1/3", "2/3", 0.85], ["Zn", "1b", "1/3", "2/3", 0.95], ["Zn", "1c", "2/3", "1/3", 0.05], ["Zn", "1c", "2/3", "1/3", 0.25], ["Zn", "1c", "2/3", "1/3", 0.4], ["Zn", "1c", "2/3", "1/3", 0.6], ["Zn", "1c", "2/3", "1/3", 0.75], ["Zn", "1c", "2/3", "1/3", 0.9], ["S", "1a", 0, 0, 0.0626], ["S", "1a", 0, 0, 0.1626], ["S", "1a", 0, 0, 0.3126], ["S", "1a", 0, 0, 0.4625], ["S", "1a", 0, 0, 0.6126], ["S", "1a", 0, 0, 0.7626], ["S", "1a", 0, 0, 0.9626], ["S", "1b", "1/3", "2/3", 0.1125], ["S", "1b", "1/3", "2/3", 0.2626], ["S", "1b", "1/3", "2/3", 0.4126], ["S", "1b", "1/3", "2/3", 0.5126], ["S", "1b", "1/3", "2/3", 0.6626], ["S", "1b", "1/3", "2/3", 0.8126], ["S", "1b", "1/3", "2/3", 0.9126], ["S", "1c", "2/3", "1/3", 0.0125], ["S", "1c", "2/3", "1/3", 0.2126], ["S", "1c", "2/3", "1/3", 0.3626], ["S", "1c", "2/3", "1/3", 0.5626], ["S", "1c", "2/3", "1/3", 0.7126], ["S", "1c", "2/3", "1/3", 0.8625]]}}, "values": {"formation_energy_eV_per_atom": -0.981, "energy_above_hull_meV_per_atom": 0, "cohesive_energy_eV_per_atom": 3.19, "band_gap_eV": 2.72, "gap_is_direct": true, "least_direct_gap_eV": 2.72, "density_g_per_cm3": 4.13, "volume_Å3_per_atom": 19.57, "magnetic_order": "none", "dimensions_of_bonding": 3, "is_polar": true, "nearest_neighbours_Å": {"Zn–S": 2.33}, "neighbours": {"Zn1, Zn2, Zn3, Zn4, Zn5, Zn6, Zn7, Zn8, Zn9, Zn10, Zn11, Zn12, Zn13, Zn14, Zn15, Zn16, Zn17, Zn18, Zn19 and Zn20": "4 S at 2.33 to 2.34 Å [ZnS₄ tetrahedron]", "S1, S2, S3, S4, S5, S6, S7, S8, S9, S10, S11, S12, S13, S14, S15, S16, S17, S18, S19 and S20": "4 Zn at 2.33 to 2.34 Å"}, "shortest_distances_of_other_pairs_Å": {"Zn–Zn": 3.81}, "lowest_mixture_of_other_formulas": [{"formula": "ZnS2", "space_group": "Pa-3", "share_of_atoms": 0.75, "formation_energy_eV_per_atom": -0.51, "structure_is_from": "the Materials Project"}, {"formula": "Zn", "share_of_atoms": 0.25}], "energy_above_that_mixture_meV_per_atom": -599}, "measured": ["Measured on ZnS (phase not stated): band gap 3.54 eV (298 K).", "Measured on ZnS (zincblende, F-43m): band gap 3.8 eV (direct).", "Measured on ZnS (sphalerite, F-43m): band gap 3.6 eV (at Γ).", "Measured on ZnS (β, zincblende, F-43m): band gap 3.84 eV.", "Measured on ZnS (phase not stated): band gap 3.8 eV (n-type).", "Measured on ZnS (phase not stated): cohesive energy 3.18 eV per atom (bulk 3D crystal).", "Measured on ZnS (phase not stated): cohesive energy 3.16 eV per atom.", "Measured on ZnS (zinc blende, F-43m): cohesive energy 609 kJ/mol.", "Measured on ZnS (phase not stated): density 4.09 g/cm³ (Irtran 2).", "Measured on ZnS (phase not stated): density 4.09 g/cm³ (300 K).", "Measured on ZnS (wurtzite, P63mc): density 4.1 g/cm³ (300 K).", "Measured on ZnS (phase not stated): formation enthalpy -206 kJ/mol (298 K).", "Measured on ZnS (phase not stated): formation enthalpy -1.0674 eV/atom (298.15 K).", "Measured on ZnS (β, F-43m): formation enthalpy -203 kJ/mol, or -1.05 eV/atom.", "Measured: volume 19.78 Å³/atom (diffraction)."], "notes_on_the_results": {"notes": ["Through its 4 S, each Zn shares corners with 12 Zn (Zn–S–Zn 109 to 110°).", "Another structure of this formula, a measured one (COD 9000107) in space group F-43m, lies 1 meV per atom below the crystal, which counts as a tie, and has nearly the same volume.", "No moments survive from a start with parallel spins.", "The band gap is direct, at Γ."]}, "run_times": {"relaxation_and_ground_state": ["The learned potential PET-MAD, first guess at the structure, which DFT may not use (40 atoms): 13 s on 4 vCPUs (AMD EPYC).", "r²SCAN single point, 2 runs (40 atoms): 18 s (100 k-points) and 22 s (36 k-points, spin-polarised) on 16 vCPUs (AMD EPYC).", "r²SCAN relaxation (40 atoms, 36 k-points, 4 steps): 19 s on 16 vCPUs (AMD EPYC).", "r²SCAN single point with band energies, 2 runs (40 atoms, 36 k-points): 15 s (bands at 8 k-points) and 29 s (bands at 28 k-points) on 16 vCPUs (AMD EPYC).", "Together these used 28 vCPU-minutes."]}}